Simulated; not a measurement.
{"material": "amorphous Si₅₀B₂₁La₁₇Sr₁₂ oxide", "nominal_atomic_percent": {"B": 7.81, "La": 6.32, "O": 62.83, "Si": 18.59, "Sr": 4.46}, "how_its_cells_were_made": "The learned potential PET-MAD-S 1.6 cooled 6 melts of about 100 atoms (starting temperature 3700 to 4400 K) at 100 to 120 K/ps, with its pressure corrected to DFT's, to 45% of their starting temperature, and then to 300 K in a few ps. VASP, in r²SCAN+rVV10 without spin, then relaxed each glass's atoms and volume at 0 K. Springs kept the hot anions from pairing. So fast a quench leaves more disorder than a real glass has, and the composition may really crystallise or unmix.", "cell": "Number 6 of 6. One cell's values scatter about the glass's.", "atoms_in_the_cell": {"B": 8, "La": 6, "O": 62, "Si": 18, "Sr": 5}, "structure": {"method": "A learned potential's quench, last relaxed in r²SCAN+rVV10 by our DFT code.", "cubic_cell_side_angstrom": 11.109, "positions_angstrom": {"B": [[4.92, 6.94, 2.26], [1.59, 5.61, 2.6], [2.9, 7.51, 3.42], [9.51, 10.6, 3.82], [8.39, 8.43, 4.94], [2.55, 3.24, 2.89], [5.3, 0.03, 2.35], [0.48, 2.71, 4.51]], "La": [[8.19, 4.46, 0.41], [11.07, 8.09, 3.32], [8.33, 2.51, 4.25], [2.08, 0.12, 3.04], [6.42, 1.17, 8.98], [4.76, 4.97, 8.25]], "O": [[0.73, 6.37, 1.86], [7.02, 0.46, 6.7], [2.34, 1.71, 7.8], [8.12, 3.52, 6.51], [7.85, 8.93, 0.3], [1.86, 4.34, 2.26], [0.28, 6.22, 6.71], [4.97, 7.52, 8.05], [4.5, 1.47, 10.77], [9.28, 10.74, 7.74], [4.05, 1.94, 5.69], [9.47, 7.45, 5.48], [7.4, 7.54, 4.34], [10.44, 8.86, 0.86], [0.9, 10.37, 7.59], [0.64, 8.62, 5.75], [4.82, 2.67, 8.11], [9.49, 4.8, 8.41], [1.87, 4.14, 7.04], [2.26, 8.66, 3.21], [10.8, 10.2, 9.83], [7.07, 5.51, 7.83], [8.89, 7.3, 2.11], [3.01, 8.85, 6.89], [1.46, 10.45, 0.7], [4.63, 4.58, 5.97], [4.39, 0.18, 7.75], [6.1, 5.65, 10.58], [2.65, 6.47, 7.9], [1.58, 2.4, 3.7], [7.8, 5.17, 3.09], [8.99, 9.23, 3.93], [0.56, 2.21, 5.84], [2.85, 8.5, 9.54], [2.36, 10.72, 5.32], [5.19, 3.74, 0.99], [0.75, 5.25, 9.14], [10.24, 3.85, 10.78], [10.89, 10.52, 3.43], [10.21, 0.51, 0.79], [10.32, 8.36, 7.94], [7.68, 0.44, 0.27], [4.31, 7.47, 3.36], [5.85, 10.11, 1.57], [8.63, 0.27, 2.87], [3.06, 2.25, 1.83], [3.64, 3.66, 3.7], [6.1, 10.05, 9.94], [0.08, 2.79, 8.45], [4.48, 10.82, 3.35], [9.23, 0.2, 5.14], [2.22, 6.32, 3.68], [6.13, 3.13, 4.45], [7.84, 9.2, 6.04], [5.57, 1.35, 2.02], [3.56, 4.99, 10.31], [7.53, 3.28, 9.23], [4.17, 6.29, 1.31], [9.05, 6.77, 10.66], [6.26, 7.04, 2.04], [10.48, 3.3, 4.1], [8.5, 2.52, 1.66]], "Si": [[1.74, 9.72, 6.34], [9.08, 7.93, 0.61], [1.37, 5.54, 7.65], [3.43, 7.93, 8.18], [4.77, 5.15, 0.24], [3.89, 1.64, 7.28], [8.78, 0.97, 1.4], [8.34, 10.74, 6.38], [4.6, 3.32, 4.92], [7.59, 6.74, 2.92], [6.79, 10.16, 0.26], [10.59, 9.96, 8.27], [1.15, 2.67, 7.24], [11.04, 10.33, 0.32], [10.65, 4.1, 9.29], [10.66, 7.64, 6.53], [8.05, 4.19, 7.96], [4.54, 2.22, 1.09]], "Sr": [[4.99, 10.21, 5.62], [6.82, 5.36, 5.42], [1.87, 6.63, 10.89], [2.94, 10.94, 9.83], [7.08, 7.6, 9.21]]}}, "density": {"method": "The volume that VASP's r²SCAN+rVV10 gave after the learned potential's quench.", "known_error": "It was 4% from the measured density (root mean square) in 45 oxide glasses and dense films.", "g_per_cm3": 3.46}, "thermal_conductivity": {"method": "Calculated by the harmonic theory of Allen and Feldman, in r²SCAN+rVV10 without spin, by our plane-wave PAW DFT code. That relaxed the cell's atoms again at its volume, to 0.003 eV/Å, and found its force constants by perturbation theory, at 500 eV and Γ. They were interpolated to 4×4×4 wavevectors, with the long-ranged forces of the Born charges. A mode's diffusivity sums its couplings to the others by the heat flux, and we gave that sum's delta function a Gaussian's standard deviation of 1.4 meV, which is four spacings of the lower half of the modes. The modes have Bose–Einstein statistics, and the structure is frozen at every temperature. Anharmonicity, the long free paths of sound waves, any electrons' heat and a film's interfaces are left out.", "known_error": "It usually reads low, and it failed its check on films. For about 55 bulk oxide glasses at room temperature, it gave a median 0.8 of the measured value, and 0.65 to 1.1 for eight in ten. About a quarter of those were measured as diffusivities, which we multiplied by our own heat capacities. For 19 oxide and nitride films the median was 0.8 too, but that range was 0.5 to 1.6, and it predicted the changes between one laboratory's films no better than assuming none. In–Zn and In–Ga–Zn oxides read 0.45 to 0.75, and no oxide of Hf or Zr could be checked. Other temperatures are nearly unchecked, and the cold values can be much lower still, as Si₃N₄'s was at 100 K.", "cautions": ["Some of these results are doubtful; see the notes after them."], "at_300_k_w_per_m_k": 0.545, "along_x_y_and_z_at_300_k_w_per_m_k": [0.542, 0.487, 0.606], "by_temperature_w_per_m_k": {"100 K": 0.317, "150 K": 0.406, "200 K": 0.467, "250 K": 0.511, "300 K": 0.545, "400 K": 0.593, "500 K": 0.625, "600 K": 0.645}, "notes_on_the_results": {"cautions": ["In this cell, some interpolated modes away from Γ are imaginary, and are left out."]}}, "dielectric_response": {"method": "Perturbation theory in r²SCAN+rVV10 by our DFT code, on a shifted 2×2×2 mesh, with the ions' part from the harmonic modes at Γ. One soft mode can dominate that part in a cell.", "known_error": "These weren't themselves checked against measurements. In 356 oxide cells both constants were a median 2% above those of a method in VASP, whose static constant erred by about 25% against measured oxides. That one was 1.6 to 1.8 times too high for five of nine films with much La or Zr, and only 0.4 to 0.6 of the four highest measured constants, those of Nb₂O₅, SrTa₂O₆, LaLuO₃ and a bismuth borate.", "electronic_dielectric_constant": 2.69, "static_dielectric_constant": 8.81, "mean_born_charges_e": {"B": 2.37, "La": 3.88, "O": -1.8, "Si": 3.16, "Sr": 2.45}}, "run_times": ["r²SCAN+rVV10 relaxation, perturbation theory with a field and Allen–Feldman sums in our DFT code (99 atoms): 419 s on 16 vCPUs (AMD EPYC)."]}